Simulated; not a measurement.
{"formula": "Ca2NiRhO6", "space_group": "C2/m", "property": "lattice thermal conductivity", "of": {"temperature_K": 300}, "method": {"name": "harmonic phonons by finite displacements in r²SCAN+U", "program": "Our DFT code for the forces and phonopy 4.13 for the interpolation, with our own scripts for the force constants and sums", "known_error": "In our tests of r²SCAN, 11 of 136 crystals with a measured structure had an imaginary mode, and in 7 crystals whose lowest mode was at 20i to 73i cm⁻¹, VASP's lay within 9 cm⁻¹ of it."}, "notes": ["Its magnetic state has less symmetry than its space group, as has any distortion that comes with it, which can split modes, and where it makes two kinds of one named point, the softer is listed.", "Wavevectors q are in the reciprocal axes of the conventional cell.", "The remaining notes are on the crystal's structure and ground state.", "r²SCAN+U can choose the wrong magnetic order, or give one to a crystal that really has none."], "caution": "Some of these results are doubtful; see the notes after them.", "values": {"conductivity_W_per_m_K": null}, "structure": {"cell": {"a": 9.334, "b": 5.391, "c": 5.475, "beta": 125.25}, "sites": [["Ca", "4i", 0.25, 0, 0.7354], ["Ni", "2a", 0, 0, 0], ["Rh", "2d", 0, 0.5, 0.5], ["O", "4i", 0.2575, 0, 0.1607], ["O", "8j", 0.0537, 0.2527, 0.3109]], "relaxed_in": "r²SCAN+U (U = 2.4 eV on Ni)", "starting_structure": "a calculated one from the Alexandria database"}, "ground_state": {"method": "r²SCAN+U", "program": "our DFT code", "energy_above_hull_meV_per_atom": 47, "magnetic_order": "antiferromagnetic"}, "notes_on_the_results": {"notes": ["No conductivity was calculated, since the Boltzmann equation needs every phonon to be real.", "There are imaginary modes at 3 of the 6 wavevectors that were calculated. The lowest calculated mode is 130i cm⁻¹ at the zone-boundary point q = (1, 0, 0). It has 59% of its kinetic energy on O and 41% on Ca. O moves furthest. So the crystal would distort at 0 K, unless zero-point motion prevents it. Heat can make such a structure stable, which harmonic phonons can't show.", "The remaining notes are on the crystal's structure and ground state.", "Another structure of this formula, one from Alexandria in space group P2_1/c, lies 24 meV per atom below the crystal.", "In its magnetic order, a distortion shifts atoms by up to 0.03 Å, which is averaged out in the structure that is given.", "The crystal has moments on Rh, which has no U, and in our tests on such compounds the gap in r²SCAN+U was typically a third of HSE06's.", "The ground state leaves out spin–orbit coupling, which is strong on Rh, and can change or remove the moments, and with them the order and any gap."]}, "run_times": {"this_property": ["Our DFT code, r²SCAN+U single point, 156 runs (spin-polarised): from 28 s (20 atoms, 256 k-points) to 2.6 min (40 atoms, 128 k-points) on 16 vCPUs, summing to 3.0 h.", "Our DFT code, PBEsol+U single point, 12 runs (20 atoms, spin-polarised): from 11 s (24 k-points, light settings) to 35 s (48 k-points) on 4 vCPUs (AMD EPYC), summing to 3.8 min.", "Our DFT code, PBEsol+U single point, 2 runs (20 atoms, spin-polarised): 27 s (192 k-points) and 28 s (196 k-points) on 16 vCPUs (AMD EPYC).", "Our DFT code, PBEsol+U search for the lowest filling of the orbitals, 2 runs (20 atoms, 15 k-points, spin-polarised, light settings): 11 to 21 s each on 4 vCPUs (AMD EPYC).", "Our DFT code, PBEsol+U relaxation (20 atoms, 81 k-points, spin-polarised, 7 steps): 19 s on 16 vCPUs (AMD EPYC).", "Our DFT code, PBEsol+U single point with band energies, 2 runs (20 atoms, 196 k-points, spin-polarised): 22 s (bands at 24 k-points) and 57 s (bands at 163 k-points) on 16 vCPUs (AMD EPYC).", "phonopy, phonon spectrum and thermal properties from given force constants (10 atoms): 2 s on 4 vCPUs (Intel Xeon).", "phonopy, phonon density of states from given force constants (10 atoms): 2 s on 4 vCPUs (Intel Xeon).", "Together these used 50 vCPU-hours."]}}